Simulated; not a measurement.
{"reaction": "[TaO(OH)₄(H₂O)]⁻ + Cl⁻ + H⁺ ⇌ [TaOCl(OH)₃(H₂O)]⁻ + H₂O", "what": "Exchange of hydroxide, oxide or water for Cl⁻, and a proton, to give Ta(V) with 1 × chloride, at a net charge of −1", "ligand": {"name": "chloride", "as_a_neutral_molecule": "HCl", "SMILES_without_its_movable_protons,_and_with_its_donors_numbered": "[Cl-:1]"}, "about": "An equilibrium in water at 25 °C and infinite dilution, of the sort that decides what wet etches, cleans and polishes dissolve and keep in solution. A complex here has one central atom, and is given in its lowest form found, with whatever number of bound waters that has. Ions and ligands are crossed to fill series, so many of these species would really precipitate, polymerise or react further, or form too slowly to be seen, and none of that is considered.", "series": ["Exchange of hydroxide, oxide or water for Cl⁻, and a proton, to give M(V) with 1 × chloride, at a net charge of −1", "Exchange of hydroxide, oxide or water for L, with a charge of −1, and a proton, to give Ta(V) with 1 × L, at a net charge of −1", "Exchange of hydroxide, oxide or water for Cl⁻, and a proton, to give Ta(V) with n × chloride, at a net charge of −1", "Exchange of hydroxide, oxide or water for Cl⁻, and a proton, to give Ta(V) with 1 × chloride, at a net charge of q"], "method": {"solvent": "There are two models of the water, both inside a continuum. The fuller one gives each solute 12 explicit outer waters, beyond any that are bound to its centre. The other has no outer waters. The continuum has no hydrogen bonds, and hydrates small or highly charged ions too weakly, so without outer waters a reaction that neutralises charge is often too favourable by many powers of ten.", "structures": "The learned potential OrbMol-v2, with a cheap continuum and corrections from DFT, searched the number of bound waters, the donors, the protons' places, the shape and the conformation. The lowest forms were then relaxed in B3LYP-D4 by PySCF, in C-PCM water with SMD's radii, with def2-SVP on H to F, def2-TZVP on heavier atoms (less the main groups' f functions), and diffuse functions on N, chalcogens and halogens. They were ranked by their free energy in ωB97M-V, the main method, less 8 kJ/mol for each bound water, which is our estimate of its gain from outer waters. The lowest was given outer waters, as were any close second and any likely form with one or two more bound waters, which may last only among outer ones. The lowest of those was then taken, by that method and the potential's vibrations, or by DFT's own where those were in doubt. It's used in every method. The model with no outer waters uses the form from which that cluster was begun, which needn't be its own lowest. Except under its clusters, a species is described below as it is with no outer waters.", "outer_waters": "The learned potential searched about 250 arrangements of the outer waters on that form, and B3LYP-D4 relaxed the whole of the likeliest cluster in which the solute keeps its protons and ligands. Its vibrations are from one-sided differences of DFT's forces, less the potential's estimate of their anharmonic error. A solute X has the chemical potential of X(H₂O)₁₂, less that of (H₂O)₁₂ at a twelfth of the liquid's concentration. One minimum so stands for the liquid's many arrangements. Bound waters may come off as it relaxes, which leaves more than 12 outer ones, and those further ones are subtracted at water's own chemical potential. The solute's conformation isn't searched again among the waters, so it may keep an inner hydrogen bond that they would really open. A free ligand, or an ion with only water's ligands, usually has the mean of two or three independent searches. Any CCSD(T) value with outer waters is ωB97M-V's, plus what CCSD(T) changes in the reaction without them, in which each proton is for this counted as H₃O⁺ less H₂O. There is none if a species has another form among the waters.", "free_energies": "All methods share the terms for nuclear motion: a rigid rotor with B3LYP-D4's unscaled harmonic vibrations, from differences of its forces, with Grimme's free-rotor entropy for modes under about 100 cm⁻¹. Small imaginary wavenumbers, which waters' nearly free turns often give, count as real. The terms include the spin's multiplicity and the symmetry number, which for a complex and its clusters is that of its donors on the nearest ideal polyhedron, halved if it's chiral and its ligand isn't. A linear complex has the whole molecule's, if that is larger. Other forms, conformers and orbital degeneracy aren't counted. Solutes are at 1 mol/L, and water is the pure liquid.", "stand_ins": "So it searched again, with a closed-shell element standing in for the centre, for the forms and outer waters of [TaO(OH)₄(H₂O)]⁻, and for the forms and outer waters of [TaOCl(OH)₃(H₂O)]⁻. DFT relaxed both results with the real element, and the second was taken if it was clearly lower or a new form.", "energies": "Final energies are single points by PySCF, in the def2-TZVPD basis with density fitting, in SMD's continuum of water at 25 °C, with SMD18's radii for Br and I and at least 2 Å for each metal. Elements past Kr have def2's scalar-relativistic core potentials, and there is no other relativity, no spin–orbit coupling and no counterpoise correction. The second continuum is C-PCM, with 1.2 times the van der Waals radii (1.32 Å for H, and at least 2.4 Å for metals) and no surface tensions. The values in a vacuum are on the same structures. There most ions with two or more negative charges don't bind their last electrons, which only the basis holds in. CCSD(T) is a composite estimate of its basis limit in a vacuum, with ωB97M-V's solvation energy added: Hartree–Fock in quadruple zeta, MP2's correlation extrapolated from triple and quadruple zeta (both by PySCF), and Psi4's DLPNO-CCSD(T) less its local MP2 in triple zeta, with its normal cut-offs, but for a tight one on pairs and looser ones on triples. The bases are jun-cc-pV(n+d)Z for H, B to F and Al to Cl, cc-pwCVnZ for the d block, and aug-cc-pwCVnZ less its highest diffuse shell for the heavier p block, with core potentials from Cu on. The d block's outer cores and the heavier p block's d shells are correlated, and other cores are frozen. On 14 small reactions of ours, the local approximation was 0.014 eV (0.6% of their mean size) from canonical CCSD(T) on average, and at most 0.04 eV (3%), and bound every complex a little too weakly. The local approximation can err more for a metal's oxo ions than for other species. On seven such reactions it was within 0.04 eV of canonical CCSD(T) for four, and off by 1.0, 2.2 and 2.3 powers of ten for the rest, the last being for HMnO₄'s pKa with no outer waters, which it puts at −2.0 against the canonical −4.3 (about 50% off).", "water": "With outer waters, a water molecule's chemical potential is the step from (H₂O)₁₂ to (H₂O)₁₃, by the means of about 16 searches of each. Without them, it's that of one molecule in the continuum, at 55.34 mol/L.", "protons": "With outer waters, the proton's chemical potential is calculated, as the step from (H₂O)₁₂ to H⁺(H₂O)₁₂. Without them it isn't calculated: its hydration free energy is −1112.5 kJ/mol, which Tissandier and colleagues derived from measurements (as given by Kelly, Cramer and Truhlar, J. Phys. Chem. B 111, 408).", "properties": "Charges, spins and Wiberg's bond orders are of ωB97M-V's orbitals in SMD, in intrinsic atomic orbitals that are built on the free atoms' Hartree–Fock orbitals. The frontier levels are that calculation's too, where the lowest empty one is often a diffuse state, and the dipole is about the centre of mass.", "tests": "Of 464 species that were searched again with twice the starts, 13 came out over 14 kJ/mol lower with outer waters, which is 2.5 powers of ten in a constant, and 13 as much higher. The largest fall was 25 kJ/mol. Of 925 searches of outer waters on ions that had several, 1 ended over 25 kJ/mol above their middle one, or the lower of two. Such a stray is left out, but wouldn't be noticed in a complex with a ligand, which nearly always has only one. In 189 reactions with no outer waters, ωB97M-V/def2-QZVPPD was 2.9 kJ/mol from the main method on average (4.2% of their free energies' mean size). In 189 reactions with no outer waters, ωB97M-V by Psi4 was 0.9 kJ/mol from the main method on average (1.3% of their free energies' mean size).", "runs": "The runs below include those on rival forms, whose warnings needn't apply to the forms that are used."}, "results": [{"model": "with 12 outer waters", "equation": "[TaO(OH)₄(H₂O)]⁻ + Cl⁻ + H⁺ ⇌ [TaOCl(OH)₃(H₂O)]⁻ + H₂O", "known_error": "We found too few measured constants of this sort to check it. As a rough guide, this is the check of our binding constants. Against 553 binding constants that were measured, or follow from measured constants, ωB97M-V's values with 12 outer waters were 2.5 powers of ten off on average (50% of their mean size), with a mean error of +1.8.", "scatter": "Independent searches of one solute's outer waters scatter by about 6 kJ/mol, which here is a standard deviation of about 1.4 in the value.", "log₁₀ K of exchange": {"ωB97M-V": 3.7, "PBE0-D3(BJ)": 3.8, "r²SCAN-D4": 2.9, "CCSD(T)": 5.3}, "agreement": "The 4 methods agree in sign, and span 2.4, or 65% of ωB97M-V's value. They share the structures and the model of the water, whose errors aren't in that spread."}, {"model": "with no outer waters", "equation": "[TaO(OH)₄(H₂O)]⁻ + Cl⁻ + H⁺ ⇌ [TaOCl(OH)₃(H₂O)]⁻ + H₂O", "known_error": "We found too few measured constants of this sort to check it. As a rough guide, this is the check of our binding constants. Against 553 binding constants that were measured, or follow from measured constants, ωB97M-V's values with no outer waters were 9.3 powers of ten off on average (185% of their mean size), with a mean error of +9.3.", "log₁₀ K of exchange": {"ωB97M-V": 8.8, "PBE0-D3(BJ)": 12.1, "r²SCAN-D4": 10.8, "LC-ωPBE-D3(BJ)": 11.9, "CCSD(T)": 12.0}, "agreement": "The 5 methods agree in sign, and span 3.3, or 37% of ωB97M-V's value. They share the structures and the model of the water, whose errors aren't in that spread.", "in_another_continuum": {"ωB97M-V in C-PCM": 7.1}}], "free_energy's_parts_kJ_per_mol": {"ωB97M-V energy in a vacuum": -1513.9, "ωB97M-V SMD solvation": 304.7, "the protons' cited hydration": 1112.5, "B3LYP-D4 nuclear motion, with spin and symmetry": 46.7, "total with no outer waters": -50.0, "ωB97M-V change to the model with outer waters": 29.0, "total with 12 outer waters": -21.1}, "species": [{"species": "[TaO(OH)₄(H₂O)]⁻", "spin": "singlet", "coordination_number": 6, "shape": "distorted octahedral", "opposite_each_other": ["H₂O and O", "OH and OH", "OH and OH"], "bonds_to_the_centre": [{"donor": "O", "B3LYP-D4_lengths_Å": [1.787], "ωB97M-V_bond_orders": [1.6]}, {"donor": "OH", "B3LYP-D4_lengths_Å": [1.994, 2.007, 2.034, 2.035], "ωB97M-V_bond_orders": [0.76, 0.73, 0.65, 0.65]}, {"donor": "H₂O", "B3LYP-D4_lengths_Å": [2.523], "ωB97M-V_bond_orders": [0.16]}], "ωB97M-V_charges_e": {"Ta": 1.88, "H₂O": 0.1, "OH, on average": -0.53, "O": -0.88}, "most_positive_proton": {"on": "O", "ωB97M-V_charge_e": 0.424, "B3LYP-D4_bond_length_Å": 0.97}, "ωB97M-V_levels_eV": {"highest filled": -10.027, "lowest empty": 0.773}, "ωB97M-V_dipole_D": 13.28, "ωB97M-V_SMD_solvation_energy_kJ_per_mol": -378.6, "CCSD_T1_diagnostic": 0.0188, "B3LYP-D4_zero_point_energy_kJ_per_mol": 201.5, "symmetry_number": 4, "searched": {"relaxations by the learned potential": 528, "constitutions ranked by DFT": 20, "forms that DFT began to relax": 14}, "other_forms": [{"form": "[Ta(OH)₆]⁻", "spin": "singlet", "shape": "octahedral", "donors": {"OH": 6}, "free_energy_above_it_with_no_outer_waters_kJ_per_mol": {"ωB97M-V": -2.2, "PBE0-D3(BJ)": 0.2, "r²SCAN-D4": -2.7, "LC-ωPBE-D3(BJ)": -3.8}}, {"form": "[TaO(OH)₄]⁻", "spin": "singlet", "shape": "trigonal bipyramidal", "donors": {"OH": 4, "O": 1}, "free_energy_above_it_with_no_outer_waters_kJ_per_mol": {"ωB97M-V": -0.4, "PBE0-D3(BJ)": -6.9, "r²SCAN-D4": -1.3, "LC-ωPBE-D3(BJ)": -3.8}}], "forms_compared_with_outer_waters": {"about": "Each is from its own search, and as DFT left it. Their free energies are by ωB97M-V and the learned potential's vibrations, and are unsure by about 10 kJ/mol. ", "forms": [{"form": "[TaO(OH)₄(H₂O)]⁻", "spin": "singlet", "shape": "octahedral", "donors": {"H₂O": 1, "OH": 4, "O": 1}, "free_energy_kJ_per_mol": 0}, {"form": "[Ta(OH)₆]⁻", "spin": "singlet", "shape": "octahedral", "donors": {"OH": 6}, "free_energy_kJ_per_mol": 18}]}, "its_clusters_with_outer_waters": [{"hydrogen_bonds_given_to_the_outer_waters": 6, "hydrogen_bonds_taken_from_them": 7, "ωB97M-V_charge_on_them_e": -0.27, "B3LYP-D4_bonds_to_the_centre_Å": {"O": [1.789], "OH": [1.971, 2.011, 2.039, 2.081], "H₂O": [2.426]}, "ωB97M-V_chemical_potential_less_that_with_no_outer_waters_kJ_per_mol": -10.8}, {"hydrogen_bonds_given_to_the_outer_waters": 4, "hydrogen_bonds_taken_from_them": 7, "ωB97M-V_charge_on_them_e": -0.29, "B3LYP-D4_bonds_to_the_centre_Å": {"O": [1.802], "OH": [1.969, 2.004, 2.025, 2.089], "H₂O": [2.365]}, "ωB97M-V_chemical_potential_less_that_with_no_outer_waters_kJ_per_mol": -11.0}]}, {"species": "Cl⁻", "spin": "singlet", "ωB97M-V_most_negative_donor's_charge_e": -1.0, "ωB97M-V_levels_eV": {"highest filled": -8.9, "lowest empty": 2.17}, "ωB97M-V_dipole_D": 0.0, "ωB97M-V_SMD_solvation_energy_kJ_per_mol": -269.7, "CCSD_T1_diagnostic": 0.0066, "B3LYP-D4_zero_point_energy_kJ_per_mol": 0.0, "symmetry_number": 1, "its_clusters_with_outer_waters": [{"hydrogen_bonds_given_to_the_outer_waters": 0, "hydrogen_bonds_taken_from_them": 4, "ωB97M-V_charge_on_them_e": -0.25, "ωB97M-V_chemical_potential_less_that_with_no_outer_waters_kJ_per_mol": -32.2}, {"hydrogen_bonds_given_to_the_outer_waters": 0, "hydrogen_bonds_taken_from_them": 4, "ωB97M-V_charge_on_them_e": -0.27, "ωB97M-V_chemical_potential_less_that_with_no_outer_waters_kJ_per_mol": -30.5}, {"hydrogen_bonds_given_to_the_outer_waters": 0, "hydrogen_bonds_taken_from_them": 4, "ωB97M-V_charge_on_them_e": -0.26, "ωB97M-V_chemical_potential_less_that_with_no_outer_waters_kJ_per_mol": -31.9}]}, {"species": "[TaOCl(OH)₃(H₂O)]⁻", "spin": "singlet", "coordination_number": 6, "shape": "distorted octahedral", "opposite_each_other": ["Cl and O", "H₂O and OH", "OH and OH"], "bonds_to_the_centre": [{"donor": "Cl", "B3LYP-D4_lengths_Å": [2.754], "ωB97M-V_bond_orders": [0.31]}, {"donor": "O", "B3LYP-D4_lengths_Å": [1.773], "ωB97M-V_bond_orders": [1.68]}, {"donor": "OH", "B3LYP-D4_lengths_Å": [1.964, 1.99, 1.99], "ωB97M-V_bond_orders": [0.83, 0.76, 0.76]}, {"donor": "H₂O", "B3LYP-D4_lengths_Å": [2.288], "ωB97M-V_bond_orders": [0.29]}], "ωB97M-V_charges_e": {"Ta": 1.82, "Cl": -0.74, "OH, on average": -0.48, "H₂O": 0.18, "O": -0.81}, "most_positive_proton": {"on": "O", "ωB97M-V_charge_e": 0.439, "B3LYP-D4_bond_length_Å": 0.972}, "ωB97M-V_levels_eV": {"highest filled": -9.734, "lowest empty": 0.727}, "ωB97M-V_dipole_D": 8.04, "ωB97M-V_SMD_solvation_energy_kJ_per_mol": -312.8, "CCSD_T1_diagnostic": 0.0185, "B3LYP-D4_zero_point_energy_kJ_per_mol": 174.8, "symmetry_number": 1, "searched": {"relaxations by the learned potential": 528, "constitutions ranked by DFT": 23, "forms that DFT began to relax": 14}, "other_forms": [{"form": "[TaCl(OH)₅]⁻", "spin": "singlet", "shape": "octahedral", "donors": {"Cl": 1, "OH": 5}, "free_energy_above_it_with_no_outer_waters_kJ_per_mol": {"ωB97M-V": -0.3, "PBE0-D3(BJ)": 0.6, "r²SCAN-D4": -2.0, "LC-ωPBE-D3(BJ)": -2.8}}, {"form": "[TaOCl(OH)₃]⁻", "spin": "singlet", "shape": "square pyramidal", "donors": {"Cl": 1, "OH": 3, "O": 1}, "free_energy_above_it_with_no_outer_waters_kJ_per_mol": {"ωB97M-V": 3.7, "PBE0-D3(BJ)": -3.2, "r²SCAN-D4": 3.1, "LC-ωPBE-D3(BJ)": -0.7}}], "B3LYP-D4_harmonic_wavenumbers_cm⁻¹": "93 118 120 140 160 173 183 218 230 239 250 298 326 337 352 397 530 542 591 594 626 642 671 875 1560 3744 3789 3798 3801 3822", "B3LYP-D4_atoms_Å": "Ta 0.000 0.000 0.000; Cl -2.360 0.404 1.360; O -1.237 -0.983 -1.210; O 0.531 1.567 1.104; O -0.770 1.718 -1.300; O 1.498 -0.199 -0.927; O 0.318 -1.419 1.321; H -2.182 -0.940 -1.004; H -0.159 1.978 1.646; H -1.573 1.567 -1.826; H -0.864 2.591 -0.885; H -0.375 -1.547 1.987", "forms_compared_with_outer_waters": {"about": "Each is from its own search, and as DFT left it. Their free energies are by ωB97M-V and the learned potential's vibrations, and are unsure by about 10 kJ/mol. ", "forms": [{"form": "[TaOCl(OH)₃(H₂O)]⁻", "spin": "singlet", "shape": "octahedral", "donors": {"Cl": 1, "OH": 3, "H₂O": 1, "O": 1}, "free_energy_kJ_per_mol": 0}, {"form": "[TaCl(OH)₅]⁻", "spin": "singlet", "shape": "octahedral", "donors": {"Cl": 1, "OH": 5}, "free_energy_kJ_per_mol": 8}]}, "its_clusters_with_outer_waters": [{"hydrogen_bonds_given_to_the_outer_waters": 5, "hydrogen_bonds_taken_from_them": 9, "ωB97M-V_charge_on_them_e": -0.16, "B3LYP-D4_bonds_to_the_centre_Å": {"Cl": [2.853], "O": [1.789], "OH": [1.936, 1.987, 2.003], "H₂O": [2.222]}, "ωB97M-V_chemical_potential_less_that_with_no_outer_waters_kJ_per_mol": -15.5}], "the_first_cluster's_B3LYP-D4_atoms_Å": "Ta 0.000 0.000 0.000; Cl -2.055 0.134 1.975; O -1.416 -1.073 -0.924; O 0.723 1.478 1.115; O -1.231 1.619 -0.896; O 1.260 0.025 -1.270; O 0.666 -1.483 1.052; H -2.370 -0.845 -0.835; H 0.377 1.758 1.996; H -1.362 1.556 -1.885; H -0.919 2.540 -0.699; H 0.091 -2.040 1.627; O -1.382 1.416 -3.556; H -2.147 1.750 -4.047; H -1.346 0.432 -3.715; O -1.142 -1.264 -3.643; H -1.267 -1.281 -2.662; H -0.174 -1.414 -3.746; O -4.068 -0.413 -0.397; H -4.334 0.397 -0.859; H -3.707 -0.103 0.460; O 2.002 4.155 -1.772; H 1.771 3.416 -2.399; H 2.353 4.877 -2.314; O -0.397 2.422 3.461; H -0.669 3.315 3.139; H -1.159 1.841 3.271; O -0.974 4.921 2.378; H -0.687 4.693 1.462; H -1.920 5.118 2.304; O -0.064 3.881 -0.001; H 0.376 3.137 0.472; H 0.618 4.180 -0.648; O 3.187 2.616 0.339; H 2.879 3.194 -0.389; H 2.369 2.171 0.649; O 1.362 1.981 -3.229; H 1.407 1.294 -2.522; H 0.420 1.952 -3.496; O -1.654 -3.716 -0.232; H -1.547 -2.780 -0.538; H -2.540 -3.974 -0.525; O 1.636 -1.557 -3.468; H 1.578 -0.992 -2.658; H 2.142 -1.028 -4.103; O -1.260 -2.979 2.404; H -1.761 -2.142 2.462; H -1.508 -3.346 1.522"}], "run_times": ["a search by a learned potential (OrbMol-v2, with a cheap continuum), with single points by B3LYP-D4 in C-PCM water in PySCF, 3 runs (3 to 15 atoms): 18 to 148 s each on 8 vCPUs (AMD EPYC).", "relaxation of the likeliest forms by B3LYP-D4 in C-PCM water, in PySCF, 7 runs (12 to 15 atoms): 63 to 276 s each on 8 vCPUs (AMD EPYC, Intel Xeon).", "a search by a learned potential (OrbMol-v2, with a cheap continuum), with single points and forces by B3LYP-D4 in C-PCM water in PySCF, 2 runs (15 to 16 atoms): 170 to 181 s each on 8 vCPUs (Intel Xeon).", "a search by a learned potential (OrbMol-v2, with a cheap continuum and a closed-shell stand-in for the centre), with single points by B3LYP-D4 in C-PCM water in PySCF, 2 runs (12 to 13 atoms): 82 to 87 s each on 8 vCPUs (AMD EPYC).", "a search by a learned potential (OrbMol-v2, with a cheap continuum and a closed-shell stand-in for the centre), with single points and forces by B3LYP-D4 in C-PCM water in PySCF, 2 runs (15 to 16 atoms): 122 to 138 s each on 8 vCPUs (AMD EPYC).", "relaxation of the likeliest forms by B3LYP-D4 in C-PCM water, in PySCF, 2 runs (3 to 7 atoms): 17 to 40 s each on 4 vCPUs (AMD EPYC).", "vibrations by B3LYP-D4 in C-PCM water, in PySCF, 3 runs (3 to 10 atoms): 5 to 181 s each on 4 vCPUs (AMD EPYC, Intel Xeon).", "def2-TZVPD single points in PySCF, in four functionals in SMD water, and in ωB97M-V also in C-PCM and a vacuum, 14 runs (1 to 13 atoms): 9 to 285 s each on 4 vCPUs (AMD EPYC, Intel Xeon).", "vibrations by B3LYP-D4 in C-PCM water, in PySCF, 4 runs (12 to 13 atoms): 112 to 187 s each on 16 vCPUs (AMD EPYC, Intel Xeon).", "a search for forms with more bound waters by a learned potential (OrbMol-v2, with a cheap continuum), with single points by B3LYP-D4 in C-PCM water in PySCF, 2 runs (15 to 16 atoms): 35 to 44 s each on 8 vCPUs (AMD EPYC).", "a search of outer waters by a learned potential (OrbMol-v2, with a cheap continuum), 9 runs (37 to 49 atoms): 419 to 1,101 s each on 32 vCPUs (AMD EPYC, Intel Xeon).", "relaxation with outer waters by B3LYP-D4 in C-PCM water, in PySCF, 15 runs (37 to 49 atoms): 310 to 1,377 s each on 16 vCPUs (AMD EPYC, Intel Xeon).", "a search of outer waters by a learned potential (OrbMol-v2, with a cheap continuum), with a closed-shell stand-in for the centre, 6 runs (48 to 49 atoms): 966 to 1,327 s each on 32 vCPUs (AMD EPYC).", "def2-TZVPD single points in PySCF, in three functionals in SMD water, 6 runs (48 to 49 atoms): 859 to 1,106 s each on 16 vCPUs (AMD EPYC, Intel Xeon).", "vibrations with outer waters by B3LYP-D4 in C-PCM water, in PySCF, 9 runs (37 to 49 atoms): 642 to 2,093 s each on 32 vCPUs (AMD EPYC, Intel Xeon).", "single point by B3LYP-D4 in C-PCM water, in PySCF (1 atoms): 11 s on 4 vCPUs (AMD EPYC).", "def2-TZVPD single points in PySCF, in three functionals in SMD water, 3 runs (37 atoms): 535 to 639 s each on 8 vCPUs (AMD EPYC, Intel Xeon)."]}